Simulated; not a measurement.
{"formula": "SrMg5Zn2", "space_group": "Immm", "property": "orbital make-up of the electronic states", "method": {"name": "r²SCAN, with Löwdin's projections of the states", "program": "our DFT code", "known_error": "In our tests on 61 crystals, our DFT code and VASP agreed within 0.05 eV on a centre and 1 point on a share nine times in ten, but another choice of orbitals often changes a share by 10 to 60% of itself, and typically moves a centre by 0.1 eV, or by 0.3 for an early metal's d and 0.7 for a metal's p."}, "notes": ["Our DFT code projects the states on free atoms' orbitals, made orthogonal by Löwdin's method, and our own script averages over energy, so counts and shares are approximate.", "A shell's centre is the mean energy of the middle 80% of its filled states, over all its element's atoms, and its marks are the means around their 10% and 90% points. Its count includes its share of the bonds, so a formally empty shell has one too.", "In our tests against measurement (in arXiv:1505.05245 and arXiv:2007.11150), r²SCAN put the d states of Zn and Cd 1.6 to 3.2 eV too high.", "Energies are from the Fermi level, and states are counted down to −17 eV. A shell may have gaps between its marks, so its centre is a mean and needn't be a level. Weight in a distant band can pull a mark far out, and the centre too.", "Densities of states are of both spins, and are converged to about 5%, except beside narrow peaks and in dips. Those at the Fermi level are averaged over about 0.1 eV, so beside a steep edge they take in its tail.", "The empty d shell of Sr is projected on for the shares, and not for the counts.", "The d shell of Sr is wide enough to take in part of the neighbours' states, so its weight at the Fermi level can be too high."], "caution": "Some of these results are doubtful; see the notes after them.", "structure": {"cell": {"a": 4.287, "b": 8.303, "c": 10.691}, "sites": [["Sr", "2a", 0, 0, 0], ["Mg", "2d", 0.5, 0, 0.5], ["Mg", "8l", 0, 0.1858, 0.3427], ["Zn", "4j", 0.5, 0, 0.2418]], "relaxed_in": "r²SCAN", "starting_structure": "a calculated one from the Alexandria database"}, "values": {"filled_shells": {"Zn 3d": {"electrons_per_atom": 10.0, "centre_eV": -7.38, "lower_mark_eV": -7.4, "upper_mark_eV": -7.3}}, "states_at_the_fermi_level_per_eV_per_atom": 0.44, "mean_states_per_eV_per_atom_in_ranges_from_the_fermi_level": {"−1.5 to 0 eV": 0.45, "−0.3 to 0 eV": 0.47, "0 to 0.3 eV": 0.42, "0 to 1.5 eV": 0.37}, "shares_at_the_fermi_level_percent": {"Sr 4d": 25, "the rest": 75}, "states_at_the_fermi_level_per_eV_per_atom_of_its_element": {"Sr 4d": 0.88, "Zn 3d": 0.004}}, "ground_state": {"method": "r²SCAN", "program": "our DFT code", "energy_above_hull_meV_per_atom": 0, "magnetic_order": "none"}, "notes_on_the_results": {"notes": ["Within 1.5 eV of the Fermi level the density of states, per eV and atom and averaged over about 0.1 eV, is highest (0.53) at −0.55 eV. Within 1.5 eV of the Fermi level it is lowest (0.32) at +1.10 eV.", "The rest of the states lies in shells that aren't named, such as most elements' outer s, or in no orbital, as between the atoms. At the Fermi level it is so large that the named shells are a poor description. Most metals' empty p shells aren't projected on, so their neighbours' counts and shares take in part of that weight."]}, "run_times": {"this_property": ["Our DFT code, r²SCAN single point with density of states, 2 runs (8 atoms, 9×9×9 k-mesh, 17×17×17 k-mesh for the density of states): 31 to 35 s each on 16 vCPUs (AMD EPYC).", "Of these, the runs added for the analysis of the shells (methods run: r²SCAN) used 8.3 vCPU-minutes.", "Of these, the runs added for the analysis of the Fermi level (methods run: r²SCAN) used 9.3 vCPU-minutes.", "A calculation may also rest on runs that weren't added for it."]}}